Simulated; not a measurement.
{"formula": "Sc4Sb2N", "space_group": "I4/mmm", "property": "magnetic moments under pressure", "method": {"name": "r²SCAN, from cells of slightly less and more volume with the shape and atoms relaxed, at 0 K", "program": "dft", "known_error": "In our tests of r²SCAN on three strongly magnetic metals, the net moment's fall with pressure was within 12% of the measured one in two of them, but three times too small in YFe₂, and in 29 crystals whose d ln m/d ln V was 1 or more, another meta-GGA found no magnetic order in half, and typically differed by a factor of two in the rest."}, "notes": ["The values leave out spin–orbit coupling."], "caution": "The crystal's structure or ground state is in some doubt; see the notes after the results.", "values": {"log_moment_slope_with_log_volume": 6.01, "hydrostatic_bulk_modulus_GPa": 90.6}, "structure": {"cell": {"a": 4.334, "c": 14.985}, "sites": [["Sc", "4c", 0, 0.5, 0], ["Sc", "4e", 0, 0, 0.157], ["Sb", "4e", 0, 0, 0.3546], ["N", "2a", 0, 0, 0]], "relaxed_in": "r²SCAN", "starting_structure": "a calculated one from the Alexandria database"}, "ground_state": {"method": "r²SCAN", "program": "dft", "energy_above_hull_meV_per_atom": 55, "magnetic_order": "ferromagnetic", "kind_of_order_is_decided_in_this_method": false}, "notes_on_the_results": {"notes": ["With 2% less and more volume (steps of 0.02 in ln V), and the shape and atoms relaxed, in the same magnetic order, the pressure changes by +1.92 and −1.71 GPa, which is a bulk modulus of 90.6 GPa. Each 1% of volume changes a by 0.36% and c by 0.28%.", "The integral of the spin density's size, which is 0.20 μB per atom, changes by −10.28% when squeezed and by +13.78% when stretched, so d ln m/d ln V is 6.01. The net moment changes by −0.132 and +0.180 μB per formula unit.", "The remaining notes are on the crystal's structure and ground state.", "The magnetic order is undecided, since the lowest states are too close to rank with confidence. DFT often gives a metal weak moments that the real one lacks, so this one's may not be real."]}, "run_times": {"this_property": ["r²SCAN relaxation in a fixed cell, 7 runs (7 atoms, 800 k-points, spin-polarised): from 19 s to 40 s (both of those: 3 steps) on 16 vCPUs, summing to 2.9 min."]}}